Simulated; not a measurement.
{"formula": "NiRhTaO6", "space_group": "P4_2nm", "property": "relaxed structure and formation energy", "method": {"name": "r²SCAN+U (U = 2.4 eV on Ni)", "program": "dft", "known_error": "On oxides and halides with a U in our tests, it missed measured formation enthalpies by 0.03 eV per atom and volumes by 1% on average. Its competing phases and elements may have used any of our builds. Put on one zero, their energies agreed within 0.13 meV per atom in nine of ten, but about one magnetic run in fifty ended in another state."}, "notes": ["A learned potential took the relaxation's first steps, and DFT finished it. No distortion of lower symmetry was looked for, except any that an order of spins or orbitals brings, so the crystal may be unstable against one.", "The values with spin–orbit coupling rest on a further run, with no atom moved and the spins started along c. All the others leave it out.", "The hull is built from a list of measured and predicted phases of these elements, in the same method. Most of those were relaxed by a learned potential and then loosely by DFT, which in a few left the potential's cell as it was.", "The energies of the metals with a U, and of O₂, F₂ and Cl₂, each have a shift that is fitted to measured formation enthalpies.", "A label such as O1 counts that element's sites, in the structure's order.", "Our list of phases has no other structure of this formula, so none was compared.", "Its gap is called direct or indirect in the zone of the magnetic cell, which is twice as large as the crystal's primitive cell and folds its bands.", "The magnetic orders were compared without spin–orbit coupling, which is strong on Rh, and can change which is lowest.", "r²SCAN+U can choose the wrong magnetic order, or give one to a crystal that really has none."], "caution": "Some of these results are doubtful; see the notes after them.", "values": {"formation_energy_eV_per_atom": -1.81, "energy_above_hull_meV_per_atom": 77, "band_gap_eV": 0.35, "gap_is_direct": false, "least_direct_gap_eV": 0.4, "density_g_per_cm3": 7.5, "volume_Å3_per_atom": 10.79, "magnetic_order": "antiferromagnetic", "kind_of_order_is_decided_in_this_method": true, "net_moment_μB_per_formula_unit": 0.0, "formation_energy_with_spin_orbit_eV_per_atom": -1.81, "band_gap_with_spin_orbit_eV": 0.33, "dimensions_of_bonding": 3, "is_polar": true, "nearest_neighbours_Å": {"Rh–O": 1.91, "Ta–O": 1.97, "Ni–O": 2.0}, "neighbours": {"Ni": "6 O (2 at 2.00, 2 at 2.02 and 2 at 2.07 Å) [NiO₆ octahedron, angles 79 to 100°]", "Rh": "6 O (2 at 1.91, 2 at 1.97 and 2 at 1.98 Å) [RhO₆ octahedron, angles 80 to 99°]", "Ta": "6 O (2 at 1.97, 2 at 1.98 and 2 at 2.00 Å) [TaO₆ octahedron, angles 80 to 97°]", "O1": "1 Ta at 1.97 Å, 1 Rh at 1.98 Å and 1 Ni at 2.00 Å", "O2": "1 Rh at 1.97 Å, 1 Ta at 1.98 Å and 1 Ni at 2.02 Å", "O3": "1 Rh at 1.91 Å, 1 Ta at 2.00 Å and 1 Ni at 2.07 Å"}, "shortest_distances_of_other_pairs_Å": {"Rh–Ta": 3.02, "Ni–Ta": 3.04, "Ni–Rh": 3.05}, "lowest_mixture_of_other_formulas": [{"formula": "NiTa2O6", "space_group": "P4_2/mnm", "share_of_atoms": 0.5, "formation_energy_eV_per_atom": -2.794, "structure_is_from": "the Materials Project"}, {"formula": "RhO2", "space_group": "P4_2/mnm", "share_of_atoms": 0.333, "formation_energy_eV_per_atom": -1.055, "structure_is_from": "the Materials Project"}, {"formula": "Ni7O8", "space_group": "Fm-3m", "share_of_atoms": 0.119, "formation_energy_eV_per_atom": -1.166, "structure_is_from": "our own calculations"}, {"formula": "O2", "share_of_atoms": 0.048}], "energy_above_that_mixture_meV_per_atom": 77}, "structure": {"cell": {"a": 4.615, "c": 9.118}, "sites": [["Ni", "2a", 0, 0, 0], ["Rh", "2a", 0, 0, 0.3345], ["Ta", "2a", 0, 0, 0.6662], ["O", "4c", 0.1942, 0.1942, 0.5011], ["O", "4c", 0.1971, 0.1971, 0.1715], ["O", "4c", 0.207, 0.207, 0.8279]], "relaxed_in": "r²SCAN+U (U = 2.4 eV on Ni)", "before_relaxation": {"source": "a calculated one from the Alexandria database", "space_group": "P4_2nm", "cell": {"a": 4.691, "c": 9.189}, "sites": [["Ni", "2a", 0, 0, 0], ["Rh", "2a", 0, 0, 0.3341], ["Ta", "2a", 0, 0, 0.6686], ["O", "4c", 0.1931, 0.1931, 0.5019], ["O", "4c", 0.1981, 0.1981, 0.1721], ["O", "4c", 0.2049, 0.2049, 0.8265]]}}, "notes_on_the_results": {"notes": ["Through its 6 O, Ni shares edges with 1 Rh and 1 Ta, and corners with 4 Rh and 4 Ta. Through its 6 O, Rh shares edges with 1 Ni and 1 Ta, and corners with 4 Ni and 4 Ta. Through its 6 O, Ta shares edges with 1 Ni and 1 Rh, and corners with 4 Ni and 4 Rh.", "The formation energy is relative to Ni's fitted energy, fcc Rh, bcc Ta and O₂'s fitted energy.", "Occupations of the d shells' natural orbitals, out of 1 for each spin, with U = 2.4 eV on Ni: Ni, majority 0.99 × 3, 0.97, 0.96 and minority 0.99 × 2, 0.97, 0.17, 0.16.", "The electrons with a U may settle in several states, and this is the lowest that a search found in this cell.", "The crystal has moments on Rh, which has no U, and in our tests on such compounds the gap in r²SCAN+U was typically a third of HSE06's."]}, "run_times": {"relaxation_and_ground_state": ["The learned potential PET-OMat, first guess at the structure, which DFT may not use (18 atoms): 8 s on 4 vCPUs (Intel Xeon).", "r²SCAN+U single point, 8 runs: from 18 s (18 atoms, 150 k-points, light settings) to 36 s (18 atoms, 144 k-points, spin-polarised, light settings) on 4 vCPUs (AMD EPYC), summing to 3.5 min.", "r²SCAN+U single point, 15 runs (spin-polarised): from 13 s (18 atoms, 150 k-points, light settings) to 71 s (36 atoms, 72 k-points, light settings) on 16 vCPUs, summing to 8.1 min.", "r²SCAN+U search for the lowest filling of the orbitals, 2 runs (spin-polarised, light settings): 35 s (36 atoms, 9 k-points) and 92 s (18 atoms, 18 k-points) on 4 vCPUs (AMD EPYC).", "r²SCAN+U relaxation, 5 runs: from 21 s (18 atoms, 192 k-points, 8 steps) to 43 s (36 atoms, 75 k-points, spin-polarised, 7 steps) on 16 vCPUs (AMD EPYC), summing to 2.6 min.", "r²SCAN+U single point with band energies, 4 runs (36 atoms, spin-polarised): from 23 s (32 k-points, bands at 10 k-points) to 99 s (100 k-points, bands at 39 k-points) on 16 vCPUs, summing to 3.8 min.", "r²SCAN+U+SOC single point with band energies (36 atoms, 32 k-points, bands at 10 k-points): 4.0 min on 16 vCPUs (AMD EPYC).", "Together these used 5.3 vCPU-hours."]}}